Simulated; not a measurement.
{"formula": "Nb3Cr8Si8", "space_group": "Pnma", "property": "band gap", "method": {"name": "HSE06, without phonons or spin–orbit coupling", "program": "dft", "known_error": "In our tests HSE06 closed several narrow gaps, of up to 0.3 eV, and an optical one of 0.75 eV. A zero can also be false where the real crystal has a lower symmetry."}, "notes": ["The remaining notes are on the crystal's structure and ground state.", "r²SCAN can give a metal moments that are too large, or that the real one lacks, and can choose the wrong order.", "r²SCAN's large moments on Cr made several metals' volumes over 5% too large in our tests."], "caution": "Some of these results are doubtful; see the notes after them.", "values": {"band_gap_eV": 0.0}, "structure": {"cell": {"a": 13.182, "b": 4.861, "c": 15.818}, "sites": [["Nb", "4c", 0.0668, 0.25, 0.1956], ["Nb", "4c", 0.2489, 0.25, 0.4716], ["Nb", "4c", 0.3661, 0.25, 0.0426], ["Cr", "4c", 0.1206, 0.25, 0.9941], ["Cr", "4c", 0.1366, 0.25, 0.6571], ["Cr", "4c", 0.3123, 0.25, 0.7477], ["Cr", "4c", 0.456, 0.25, 0.5937], ["Cr", "8d", 0.0596, 0.0029, 0.3769], ["Cr", "8d", 0.1354, 0.0077, 0.826], ["Si", "4c", 0.0507, 0.25, 0.5169], ["Si", "4c", 0.208, 0.25, 0.3071], ["Si", "4c", 0.2742, 0.25, 0.8971], ["Si", "4c", 0.4124, 0.25, 0.1991], ["Si", "4c", 0.4495, 0.25, 0.4394], ["Si", "4c", 0.4976, 0.25, 0.747], ["Si", "8d", 0.2132, 0.0005, 0.116]], "relaxed_in": "r²SCAN", "starting_structure": "a calculated one from the Materials Project"}, "ground_state": {"method": "r²SCAN", "program": "dft", "energy_above_hull_meV_per_atom": 0, "band_gap_eV": 0.0, "magnetic_order": "antiferromagnetic"}, "notes_on_the_results": {"notes": ["The moments change markedly in HSE06: one on Cr is 2.42 μB, against 1.48 μB in r²SCAN.", "In a metal a hybrid usually overstates the moments of d electrons, so the larger moment needn't be the right one.", "The remaining notes are on the crystal's structure and ground state.", "In its magnetic order, a distortion shifts atoms by up to 0.03 Å, which is averaged out in the structure that is given."]}, "run_times": {"this_property": ["HSE06 single point with band energies (76 atoms, 4 k-points, bands at 3 k-points, spin-polarised): 9.8 min on 32 vCPUs (Intel Xeon).", "HSE06 single point (76 atoms, 4 k-points, spin-polarised): 4.3 min on 32 vCPUs (Intel Xeon).", "Together these used 7.5 vCPU-hours."]}}